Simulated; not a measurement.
{"series": "Monolayers of SnS's type, with Ge and Se above, X and S below", "what_changes": "the element X", "about": "These values are gathered from the members' own records, and the series may have further members that aren't given here. A pair of members is compared in the methods that have both. The methods disagree on it if two put it in opposite orders, each by more than any stated margin, and it's otherwise too close to tell if one is within that margin. Signs are counted likewise. A percentage is null where the mean size is within the margin. Agreement between methods doesn't show that they're right.", "quantities": [{"quantity": "the size of the polarisation along x, in pC/m", "methods_and_checks": ["Plane-wave PAW DFT in VASP, for free-standing layers with static nuclei, each in its method's own structure. Any values in HSE06 or the RPA are instead single points on the r²SCAN+rVV10 structures. Each layer's type of structure is assumed, and it may never have been made in that form. The layer has two puckered planes, in a rectangular cell of 4 atoms. Its polar shift is the metals' along x (armchair), against the chalcogens that they face across the layer. The barrier is the top of the path over the polar form, with that form's lattice held. A free lattice could instead turn its polar axis by way of the form with the shift along the diagonal, which lies far lower. Polarisations, energies and gaps weren't checked against measurements. r²SCAN+rVV10's polar displacements are 21% off those measured in bulk crystals."], "members": [{"member": "PbGeSSe (Ge and Se above, Pb and S below)", "r²SCAN+rVV10": 290.0, "r²SCAN": 314.0, "PBEsol": 203.0, "LDA": 199.0, "HSE06": 286.0}, {"member": "SnGeSSe (Ge and Se above, Sn and S below)", "note": "In PBEsol and LDA its energies are single points with 20×20 k-points, which is finer than in most cases.", "r²SCAN+rVV10": 422.0, "r²SCAN": 452.0, "PBEsol": 235.0, "LDA": 230.0, "HSE06": 419.0}], "agreement": {"margin": 2.0, "all methods": {"on_each_member's_sign": {"agree": 2, "disagree": 0}, "on_each_pair's_order": {"agree": 1, "disagree": 0}}, "r²SCAN against r²SCAN+rVV10": {"on_each_member's_sign": {"agree": 2, "disagree": 0}, "on_each_pair's_order": {"agree": 1, "disagree": 0}, "mean_difference": 27.0, "mean_absolute_difference_as_percent_of_the_mean_size": 7.6, "mean_absolute_difference_in_changes_between_members_as_percent_of_their_mean_size": 4.5}, "PBEsol against r²SCAN+rVV10": {"on_each_member's_sign": {"agree": 2, "disagree": 0}, "on_each_pair's_order": {"agree": 1, "disagree": 0}, "mean_difference": -137.0, "mean_absolute_difference_as_percent_of_the_mean_size": 38.5, "mean_absolute_difference_in_changes_between_members_as_percent_of_their_mean_size": 75.8}, "LDA against r²SCAN+rVV10": {"on_each_member's_sign": {"agree": 2, "disagree": 0}, "on_each_pair's_order": {"agree": 1, "disagree": 0}, "mean_difference": -142.0, "mean_absolute_difference_as_percent_of_the_mean_size": 39.7, "mean_absolute_difference_in_changes_between_members_as_percent_of_their_mean_size": 76.5}, "HSE06 against r²SCAN+rVV10": {"on_each_member's_sign": {"agree": 2, "disagree": 0}, "on_each_pair's_order": {"agree": 1, "disagree": 0}, "mean_difference": -3.5, "mean_absolute_difference_as_percent_of_the_mean_size": 1.0, "mean_absolute_difference_in_changes_between_members_as_percent_of_their_mean_size": 0.8}}}, {"quantity": "the barrier to uniform reversal with the lattice held, in meV per cell", "methods_and_checks": ["Plane-wave PAW DFT in VASP, for free-standing layers with static nuclei, each in its method's own structure. Any values in HSE06 or the RPA are instead single points on the r²SCAN+rVV10 structures. Each layer's type of structure is assumed, and it may never have been made in that form. The layer has two puckered planes, in a rectangular cell of 4 atoms. Its polar shift is the metals' along x (armchair), against the chalcogens that they face across the layer. The barrier is the top of the path over the polar form, with that form's lattice held. A free lattice could instead turn its polar axis by way of the form with the shift along the diagonal, which lies far lower. Polarisations, energies and gaps weren't checked against measurements. r²SCAN+rVV10's polar displacements are 21% off those measured in bulk crystals."], "members": [{"member": "PbGeSSe (Ge and Se above, Pb and S below)", "r²SCAN+rVV10": 86.11, "r²SCAN": 122.19, "PBEsol": 17.17, "LDA": 13.86, "HSE06": 83.99}, {"member": "SnGeSSe (Ge and Se above, Sn and S below)", "note": "In PBEsol and LDA its energies are single points with 20×20 k-points, which is finer than in most cases.", "r²SCAN+rVV10": 253.68, "r²SCAN": 356.66, "PBEsol": 15.88, "LDA": 12.75, "HSE06": 237.52}], "agreement": {"margin": 0.5, "all methods": {"on_each_member's_sign": {"agree": 2, "disagree": 0}, "on_each_pair's_order": {"agree": 0, "disagree": 1}}, "r²SCAN against r²SCAN+rVV10": {"on_each_member's_sign": {"agree": 2, "disagree": 0}, "on_each_pair's_order": {"agree": 1, "disagree": 0}, "mean_difference": 69.5, "mean_absolute_difference_as_percent_of_the_mean_size": 40.9, "mean_absolute_difference_in_changes_between_members_as_percent_of_their_mean_size": 39.9}, "PBEsol against r²SCAN+rVV10": {"on_each_member's_sign": {"agree": 2, "disagree": 0}, "on_each_pair's_order": {"agree": 0, "disagree": 1}, "mean_difference": -153.0, "mean_absolute_difference_as_percent_of_the_mean_size": 90.3, "mean_absolute_difference_in_changes_between_members_as_percent_of_their_mean_size": 100.8}, "LDA against r²SCAN+rVV10": {"on_each_member's_sign": {"agree": 2, "disagree": 0}, "on_each_pair's_order": {"agree": 0, "disagree": 1}, "mean_difference": -157.0, "mean_absolute_difference_as_percent_of_the_mean_size": 92.2, "mean_absolute_difference_in_changes_between_members_as_percent_of_their_mean_size": 100.7}, "HSE06 against r²SCAN+rVV10": {"on_each_member's_sign": {"agree": 2, "disagree": 0}, "on_each_pair's_order": {"agree": 1, "disagree": 0}, "mean_difference": -9.14, "mean_absolute_difference_as_percent_of_the_mean_size": 5.4, "mean_absolute_difference_in_changes_between_members_as_percent_of_their_mean_size": 8.4}}}, {"quantity": "the energy with no polar shift over the polar form's, on that form's lattice, in meV per cell", "methods_and_checks": ["Plane-wave PAW DFT in VASP, for free-standing layers with static nuclei, each in its method's own structure. Any values in HSE06 or the RPA are instead single points on the r²SCAN+rVV10 structures. Each layer's type of structure is assumed, and it may never have been made in that form. The layer has two puckered planes, in a rectangular cell of 4 atoms. Its polar shift is the metals' along x (armchair), against the chalcogens that they face across the layer. The barrier is the top of the path over the polar form, with that form's lattice held. A free lattice could instead turn its polar axis by way of the form with the shift along the diagonal, which lies far lower. Polarisations, energies and gaps weren't checked against measurements. r²SCAN+rVV10's polar displacements are 21% off those measured in bulk crystals."], "members": [{"member": "PbGeSSe (Ge and Se above, Pb and S below)", "r²SCAN+rVV10": 120.42, "r²SCAN": 162.08, "PBEsol": 31.17, "LDA": 25.45, "HSE06": 114.5}, {"member": "SnGeSSe (Ge and Se above, Sn and S below)", "note": "In PBEsol and LDA its energies are single points with 20×20 k-points, which is finer than in most cases.", "r²SCAN+rVV10": 312.35, "r²SCAN": 465.92, "PBEsol": 21.25, "LDA": 17.34, "HSE06": 291.77}], "agreement": {"margin": 0.5, "all methods": {"on_each_member's_sign": {"agree": 2, "disagree": 0}, "on_each_pair's_order": {"agree": 0, "disagree": 1}}, "r²SCAN against r²SCAN+rVV10": {"on_each_member's_sign": {"agree": 2, "disagree": 0}, "on_each_pair's_order": {"agree": 1, "disagree": 0}, "mean_difference": 97.6, "mean_absolute_difference_as_percent_of_the_mean_size": 45.1, "mean_absolute_difference_in_changes_between_members_as_percent_of_their_mean_size": 58.3}, "PBEsol against r²SCAN+rVV10": {"on_each_member's_sign": {"agree": 2, "disagree": 0}, "on_each_pair's_order": {"agree": 0, "disagree": 1}, "mean_difference": -190.0, "mean_absolute_difference_as_percent_of_the_mean_size": 87.9, "mean_absolute_difference_in_changes_between_members_as_percent_of_their_mean_size": 105.2}, "LDA against r²SCAN+rVV10": {"on_each_member's_sign": {"agree": 2, "disagree": 0}, "on_each_pair's_order": {"agree": 0, "disagree": 1}, "mean_difference": -195.0, "mean_absolute_difference_as_percent_of_the_mean_size": 90.1, "mean_absolute_difference_in_changes_between_members_as_percent_of_their_mean_size": 104.2}, "HSE06 against r²SCAN+rVV10": {"on_each_member's_sign": {"agree": 2, "disagree": 0}, "on_each_pair's_order": {"agree": 1, "disagree": 0}, "mean_difference": -13.3, "mean_absolute_difference_as_percent_of_the_mean_size": 6.1, "mean_absolute_difference_in_changes_between_members_as_percent_of_their_mean_size": 7.6}}}, {"quantity": "the polar shift along x, in Å", "methods_and_checks": ["Plane-wave PAW DFT in VASP, for free-standing layers with static nuclei, each in its method's own structure. Any values in HSE06 or the RPA are instead single points on the r²SCAN+rVV10 structures. Each layer's type of structure is assumed, and it may never have been made in that form. The layer has two puckered planes, in a rectangular cell of 4 atoms. Its polar shift is the metals' along x (armchair), against the chalcogens that they face across the layer. The barrier is the top of the path over the polar form, with that form's lattice held. A free lattice could instead turn its polar axis by way of the form with the shift along the diagonal, which lies far lower. Polarisations, energies and gaps weren't checked against measurements. r²SCAN+rVV10's polar displacements are 21% off those measured in bulk crystals."], "members": [{"member": "PbGeSSe (Ge and Se above, Pb and S below)", "r²SCAN+rVV10": 0.336, "r²SCAN": 0.383, "PBEsol": 0.211, "LDA": 0.196}, {"member": "SnGeSSe (Ge and Se above, Sn and S below)", "note": "In PBEsol and LDA its energies are single points with 20×20 k-points, which is finer than in most cases.", "r²SCAN+rVV10": 0.508, "r²SCAN": 0.585, "PBEsol": 0.227, "LDA": 0.211}], "agreement": {"margin": 0.01, "all methods": {"on_each_member's_sign": {"agree": 2, "disagree": 0}, "on_each_pair's_order": {"agree": 1, "disagree": 0}}, "r²SCAN against r²SCAN+rVV10": {"on_each_member's_sign": {"agree": 2, "disagree": 0}, "on_each_pair's_order": {"agree": 1, "disagree": 0}, "mean_difference": 0.062, "mean_absolute_difference_as_percent_of_the_mean_size": 14.7, "mean_absolute_difference_in_changes_between_members_as_percent_of_their_mean_size": 17.4}, "PBEsol against r²SCAN+rVV10": {"on_each_member's_sign": {"agree": 2, "disagree": 0}, "on_each_pair's_order": {"agree": 1, "disagree": 0}, "mean_difference": -0.203, "mean_absolute_difference_as_percent_of_the_mean_size": 48.1, "mean_absolute_difference_in_changes_between_members_as_percent_of_their_mean_size": 90.7}, "LDA against r²SCAN+rVV10": {"on_each_member's_sign": {"agree": 2, "disagree": 0}, "on_each_pair's_order": {"agree": 1, "disagree": 0}, "mean_difference": -0.219, "mean_absolute_difference_as_percent_of_the_mean_size": 51.8, "mean_absolute_difference_in_changes_between_members_as_percent_of_their_mean_size": 91.3}}}, {"quantity": "the gap, in eV", "methods_and_checks": ["Plane-wave PAW DFT in VASP, for free-standing layers with static nuclei, each in its method's own structure. Any values in HSE06 or the RPA are instead single points on the r²SCAN+rVV10 structures. Each layer's type of structure is assumed, and it may never have been made in that form. The layer has two puckered planes, in a rectangular cell of 4 atoms. Its polar shift is the metals' along x (armchair), against the chalcogens that they face across the layer. The barrier is the top of the path over the polar form, with that form's lattice held. A free lattice could instead turn its polar axis by way of the form with the shift along the diagonal, which lies far lower. Polarisations, energies and gaps weren't checked against measurements. r²SCAN+rVV10's polar displacements are 21% off those measured in bulk crystals."], "members": [{"member": "PbGeSSe (Ge and Se above, Pb and S below)", "r²SCAN+rVV10": 1.345, "r²SCAN": 1.402, "PBEsol": 1.028, "LDA": 0.974, "HSE06": 1.585}, {"member": "SnGeSSe (Ge and Se above, Sn and S below)", "note": "In PBEsol and LDA its energies are single points with 20×20 k-points, which is finer than in most cases.", "r²SCAN+rVV10": 1.561, "r²SCAN": 1.706, "PBEsol": 0.989, "PBEsol with spin–orbit coupling": 0.914, "LDA": 0.939, "HSE06": 1.852}], "agreement": {"margin": 0.02, "all methods": {"on_each_member's_sign": {"agree": 2, "disagree": 0}, "on_each_pair's_order": {"agree": 0, "disagree": 1}}, "r²SCAN against r²SCAN+rVV10": {"on_each_member's_sign": {"agree": 2, "disagree": 0}, "on_each_pair's_order": {"agree": 1, "disagree": 0}, "mean_difference": 0.101, "mean_absolute_difference_as_percent_of_the_mean_size": 7.0, "mean_absolute_difference_in_changes_between_members_as_percent_of_their_mean_size": 40.7}, "PBEsol against r²SCAN+rVV10": {"on_each_member's_sign": {"agree": 2, "disagree": 0}, "on_each_pair's_order": {"agree": 0, "disagree": 1}, "mean_difference": -0.444, "mean_absolute_difference_as_percent_of_the_mean_size": 30.6, "mean_absolute_difference_in_changes_between_members_as_percent_of_their_mean_size": 118.1}, "LDA against r²SCAN+rVV10": {"on_each_member's_sign": {"agree": 2, "disagree": 0}, "on_each_pair's_order": {"agree": 0, "disagree": 1}, "mean_difference": -0.496, "mean_absolute_difference_as_percent_of_the_mean_size": 34.2, "mean_absolute_difference_in_changes_between_members_as_percent_of_their_mean_size": 116.2}, "HSE06 against r²SCAN+rVV10": {"on_each_member's_sign": {"agree": 2, "disagree": 0}, "on_each_pair's_order": {"agree": 1, "disagree": 0}, "mean_difference": 0.266, "mean_absolute_difference_as_percent_of_the_mean_size": 18.3, "mean_absolute_difference_in_changes_between_members_as_percent_of_their_mean_size": 23.6}}}]}